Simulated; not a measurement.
{"formula": "ZrFe4P2", "space_group": "P4_2/mnm", "property": "magnetic moments under pressure", "method": {"name": "r²SCAN, from cells of slightly less and more volume with the shape and atoms relaxed, at 0 K", "program": "dft", "known_error": "In our tests of r²SCAN on three strongly magnetic metals, the net moment's fall with pressure was within 12% of the measured one in two of them, but three times too small in YFe₂, and in 29 crystals whose d ln m/d ln V was 1 or more, another meta-GGA found no magnetic order in half, and typically differed by a factor of two in the rest."}, "notes": ["The remaining notes are on the crystal's structure and ground state.", "r²SCAN can give a metal moments that are too large, or that the real one lacks, and can choose the wrong order."], "caution": "Some of these results are doubtful; see the notes after them.", "structure": {"cell": {"a": 7.029, "c": 3.637}, "sites": [["Zr", "2a", 0, 0, 0], ["Fe", "8i", 0.1598, 0.5898, 0], ["P", "4f", 0.289, 0.289, 0]], "relaxed_in": "r²SCAN", "starting_structure": "a calculated one from the Materials Project"}, "values": {"log_moment_slope_with_log_volume": 1.24, "hydrostatic_bulk_modulus_GPa": 154}, "ground_state": {"method": "r²SCAN", "program": "dft", "energy_above_hull_meV_per_atom": 0, "magnetic_order": "ferromagnetic"}, "notes_on_the_results": {"notes": ["With 2% less and more volume (steps of 0.02 in ln V), and the shape and atoms relaxed, in the same magnetic order, the pressure changes by +3.11 and −3.05 GPa, which is a bulk modulus of 154 GPa. Each 1% of volume changes a by 0.42% and c by 0.16%.", "The integral of the spin density's size, which is 1.57 μB per atom, changes by −2.66% when squeezed and by +2.28% when stretched, so d ln m/d ln V is 1.24. The net moment changes by −0.228 and +0.171 μB per formula unit.", "Its elastic constants didn't settle whether the structure is mechanically stable, and these results are for it with its symmetry kept."]}, "run_times": {"this_property": ["r²SCAN relaxation in a fixed cell, 7 runs (14 atoms, 450 k-points, spin-polarised): from 16 s (1 step) to 45 s (4 steps) on 16 vCPUs (AMD EPYC), summing to 2.9 min."]}}